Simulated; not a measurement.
{"series": "Capture at the (-1/-2) level of Mg_Ga in β-Ga₂O₃, alone and with a neighbouring defect", "what_changes": "the neighbour", "about": "These values are gathered from the members' own records, and the series may have further members that aren't given here. A pair of members is compared in the methods that have both. The methods disagree on it if two put it in opposite orders, each by more than any stated margin, and it's otherwise too close to tell if one is within that margin. Signs are counted likewise. A percentage is null where the mean size is within the margin. Agreement between methods doesn't show that they're right.", "quantities": [{"quantity": "the level above the valence band, in eV", "methods_and_checks": ["DFT, in supercells of 120 to 224 sites, with the screened hybrid HSE06, r²SCAN with 1/ε∞ of exact exchange (DD-r²SCAN), the middle-range hybrid HISS and plain r²SCAN. Each has its own band edges and its own curves, along the line between the two charges' minima. A small v is a vacancy. HSE06's levels passed their lab check, missing 55 measured ones, mostly in Si, Ge and GaN, by 0.13 eV on average (10% of the gap), while HISS's and r²SCAN's failed it. HSE06's differences within a host missed by 0.14 eV, nearly their own mean size, its only three in oxides were about 0.4 eV too shallow, and no gate oxide or silicon nitride was checked."], "members": [{"member": "Mg_Ga–v_Ga", "note": "It lies on site 1 of Ga's 2 kinds (4 O at a mean 1.84 Å in the crystal) and site 2 of Ga's 2 kinds (6 O at a mean 2.00 Å in the crystal). -1 is never the stable charge. Its own record has further notes. Its -1 is a form that was reached from a neighbouring charge, 0.16 eV (4% of the gap) under the search's, and other members may have such a form uncounted.", "HSE06": 1.44, "DD-r²SCAN": 2.16, "HISS": 1.97}, {"member": "Be_Ga–Mg_Ga", "note": "It lies on site 1 of Ga's 2 kinds (4 O at a mean 1.84 Å in the crystal) and site 2 of Ga's 2 kinds (6 O at a mean 2.00 Å in the crystal). Its own record has further notes.", "HSE06": 1.62, "DD-r²SCAN": 2.42, "HISS": 2.23, "r²SCAN": 0.89}, {"member": "Mg_Ga–Mg_Ga", "note": "It lies on site 2 of Ga's 2 kinds (6 O at a mean 2.00 Å in the crystal) and site 2 of Ga's 2 kinds (6 O at a mean 2.00 Å in the crystal). Its own record has further notes.", "HSE06": 1.14, "DD-r²SCAN": 1.94, "HISS": 1.77, "r²SCAN": 0.61}, {"member": "Ca_Ga–Mg_Ga", "note": "It lies on site 2 of Ga's 2 kinds (6 O at a mean 2.00 Å in the crystal) and site 2 of Ga's 2 kinds (6 O at a mean 2.00 Å in the crystal). Its own record has further notes.", "HSE06": 1.15, "DD-r²SCAN": 1.95, "HISS": 1.78, "r²SCAN": 0.58}]}, {"quantity": "the mean of the two charges' relaxation energies, in eV", "methods_and_checks": ["DFT, in supercells of 120 to 224 sites, with the screened hybrid HSE06, r²SCAN with 1/ε∞ of exact exchange (DD-r²SCAN), the middle-range hybrid HISS and plain r²SCAN. Each has its own band edges and its own curves, along the line between the two charges' minima. A small v is a vacancy. These missed their lab check: 20 in HSE06, mostly in GaN, were too large by 0.17 eV on average (53% of their mean), as an offset and not a factor, though changes within a host were good to 28%."], "members": [{"member": "Mg_Ga–v_Ga", "note": "It lies on site 1 of Ga's 2 kinds (4 O at a mean 1.84 Å in the crystal) and site 2 of Ga's 2 kinds (6 O at a mean 2.00 Å in the crystal). -1 is never the stable charge. Its own record has further notes. Its -1 is a form that was reached from a neighbouring charge, 0.16 eV (4% of the gap) under the search's, and other members may have such a form uncounted. r²SCAN's rests on an extended curve. In HSE06, DD-r²SCAN, HISS and r²SCAN Mg_Ga–v_Ga(-2) changes its electronic state on the way to the conduction band, probably as its remaining hole hops to the carrier's atom.", "HSE06": 1.26, "DD-r²SCAN": 1.42, "HISS": 1.5, "r²SCAN": 0.82}, {"member": "Be_Ga–Mg_Ga", "note": "It lies on site 1 of Ga's 2 kinds (4 O at a mean 1.84 Å in the crystal) and site 2 of Ga's 2 kinds (6 O at a mean 2.00 Å in the crystal). Its own record has further notes.", "HSE06": 1.19, "DD-r²SCAN": 1.4, "HISS": 1.47, "r²SCAN": 0.8}, {"member": "Mg_Ga–Mg_Ga", "note": "It lies on site 2 of Ga's 2 kinds (6 O at a mean 2.00 Å in the crystal) and site 2 of Ga's 2 kinds (6 O at a mean 2.00 Å in the crystal). Its own record has further notes.", "HSE06": 1.03, "DD-r²SCAN": 1.31, "HISS": 1.44, "r²SCAN": 0.4}, {"member": "Ca_Ga–Mg_Ga", "note": "It lies on site 2 of Ga's 2 kinds (6 O at a mean 2.00 Å in the crystal) and site 2 of Ga's 2 kinds (6 O at a mean 2.00 Å in the crystal). Its own record has further notes.", "HSE06": 1.05, "DD-r²SCAN": 1.32, "HISS": 1.43, "r²SCAN": 0.39}], "agreement": {"margin": 0.03, "all methods": {"on_each_member's_sign": {"agree": 4, "disagree": 0}, "on_each_pair's_order": {"agree": 3, "disagree": 0, "too_close_to_tell": 3}}, "DD-r²SCAN against HSE06": {"on_each_member's_sign": {"agree": 4, "disagree": 0}, "on_each_pair's_order": {"agree": 4, "disagree": 0, "too_close_to_tell": 2}, "mean_difference": 0.23, "mean_absolute_difference_as_percent_of_the_mean_size": 20.3, "mean_absolute_difference_in_changes_between_members_as_percent_of_their_mean_size": 50.6}, "HISS against HSE06": {"on_each_member's_sign": {"agree": 4, "disagree": 0}, "on_each_pair's_order": {"agree": 3, "disagree": 0, "too_close_to_tell": 3}, "mean_difference": 0.327, "mean_absolute_difference_as_percent_of_the_mean_size": 28.9, "mean_absolute_difference_in_changes_between_members_as_percent_of_their_mean_size": 73.5}, "r²SCAN against HSE06": {"on_each_member's_sign": {"agree": 4, "disagree": 0}, "on_each_pair's_order": {"agree": 4, "disagree": 0, "too_close_to_tell": 2}, "mean_absolute_difference_as_percent_of_the_mean_size": 46.8, "mean_absolute_difference_in_changes_between_members_as_percent_of_their_mean_size": 120.5}}}, {"quantity": "the classical barrier to capturing an electron, in eV, where the level is in the gap and the curves give one under 2.5", "methods_and_checks": ["DFT, in supercells of 120 to 224 sites, with the screened hybrid HSE06, r²SCAN with 1/ε∞ of exact exchange (DD-r²SCAN), the middle-range hybrid HISS and plain r²SCAN. Each has its own band edges and its own curves, along the line between the two charges' minima. A small v is a vacancy. These missed their lab check: half of 16 in HSE06 were 0.12 to 2.3 eV where the measured activation energy is under 0.09, so a high one doesn't show that the real capture is slow."], "members": [{"member": "Mg_Ga–v_Ga", "note": "It lies on site 1 of Ga's 2 kinds (4 O at a mean 1.84 Å in the crystal) and site 2 of Ga's 2 kinds (6 O at a mean 2.00 Å in the crystal). -1 is never the stable charge. Its own record has further notes. Its -1 is a form that was reached from a neighbouring charge, 0.16 eV (4% of the gap) under the search's, and other members may have such a form uncounted. HSE06's, DD-r²SCAN's and HISS's rest on an extended curve. In HSE06, DD-r²SCAN and HISS Mg_Ga–v_Ga(-2) changes its electronic state on the way to the conduction band, probably as its remaining hole hops to the carrier's atom."}, {"member": "Be_Ga–Mg_Ga", "note": "It lies on site 1 of Ga's 2 kinds (4 O at a mean 1.84 Å in the crystal) and site 2 of Ga's 2 kinds (6 O at a mean 2.00 Å in the crystal). Its own record has further notes."}, {"member": "Mg_Ga–Mg_Ga", "note": "It lies on site 2 of Ga's 2 kinds (6 O at a mean 2.00 Å in the crystal) and site 2 of Ga's 2 kinds (6 O at a mean 2.00 Å in the crystal). Its own record has further notes."}, {"member": "Ca_Ga–Mg_Ga", "note": "It lies on site 2 of Ga's 2 kinds (6 O at a mean 2.00 Å in the crystal) and site 2 of Ga's 2 kinds (6 O at a mean 2.00 Å in the crystal). Its own record has further notes."}]}, {"quantity": "the classical barrier to capturing a hole, in eV, where the level is in the gap and the curves give one under 2.5", "methods_and_checks": ["DFT, in supercells of 120 to 224 sites, with the screened hybrid HSE06, r²SCAN with 1/ε∞ of exact exchange (DD-r²SCAN), the middle-range hybrid HISS and plain r²SCAN. Each has its own band edges and its own curves, along the line between the two charges' minima. A small v is a vacancy. These missed their lab check: half of 16 in HSE06 were 0.12 to 2.3 eV where the measured activation energy is under 0.09, so a high one doesn't show that the real capture is slow."], "members": [{"member": "Mg_Ga–v_Ga", "note": "It lies on site 1 of Ga's 2 kinds (4 O at a mean 1.84 Å in the crystal) and site 2 of Ga's 2 kinds (6 O at a mean 2.00 Å in the crystal). -1 is never the stable charge. Its own record has further notes. Its -1 is a form that was reached from a neighbouring charge, 0.16 eV (4% of the gap) under the search's, and other members may have such a form uncounted. HSE06's, HISS's and r²SCAN's rest on an extended curve.", "HSE06": 0.03, "r²SCAN": 0.01}, {"member": "Be_Ga–Mg_Ga", "note": "It lies on site 1 of Ga's 2 kinds (4 O at a mean 1.84 Å in the crystal) and site 2 of Ga's 2 kinds (6 O at a mean 2.00 Å in the crystal). Its own record has further notes. HSE06's, DD-r²SCAN's, HISS's and r²SCAN's rest on an extended curve.", "r²SCAN": 0.06}, {"member": "Mg_Ga–Mg_Ga", "note": "It lies on site 2 of Ga's 2 kinds (6 O at a mean 2.00 Å in the crystal) and site 2 of Ga's 2 kinds (6 O at a mean 2.00 Å in the crystal). Its own record has further notes. DD-r²SCAN's, HISS's and r²SCAN's rest on an extended curve. In HSE06 the carrier moves to other atoms on the way to the valence band, and the curves follow it.", "HISS": 0.03, "r²SCAN": 0.04}, {"member": "Ca_Ga–Mg_Ga", "note": "It lies on site 2 of Ga's 2 kinds (6 O at a mean 2.00 Å in the crystal) and site 2 of Ga's 2 kinds (6 O at a mean 2.00 Å in the crystal). Its own record has further notes. HSE06's, DD-r²SCAN's, HISS's and r²SCAN's rest on an extended curve.", "HSE06": 0.03, "HISS": 0.05, "r²SCAN": 0.03}]}]}